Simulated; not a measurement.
{"formula": "C8H10Br2MnN4O2", "space_group": "C2/c", "property": "altermagnetism and spin splitting", "method": {"name": "r²SCAN+rVV10", "program": "dft", "known_error": "Its classing of a given order agreed with a second analysis for all 137 antiferromagnets in our tests, so it is as sure as the calculated order and structure."}, "notes": ["The remaining notes are on the crystal's structure and ground state.", "Without a U, the gap in r²SCAN+rVV10 of a compound with moments on an open d shell can be several times too narrow.", "r²SCAN+rVV10 can choose the wrong magnetic order, or give one to a crystal that really has none."], "values": {"is_altermagnet": false, "largest_spin_moment_within_a_sphere_μB": 4.24}, "structure": {"cell": {"a": 17.732, "b": 8.111, "c": 10.029, "beta": 123.63}, "sites": [["Mn", "4e", 0, 0.2083, 0.25], ["C", "8f", 0.044, 0.0356, 0.0242], ["C", "8f", 0.1607, 0.209, 0.1869], ["C", "8f", 0.1618, 0.0445, 0.9936], ["C", "8f", 0.2051, 0.1594, 0.1155], ["O", "8f", 0.0779, 0.2575, 0.7104], ["N", "8f", 0.0807, 0.0167, 0.4469], ["N", "8f", 0.0805, 0.146, 0.143], ["H", "8f", 0.0742, 0.3382, 0.7781], ["H", "8f", 0.0806, 0.3246, 0.6327], ["H", "8f", 0.1892, 0.2994, 0.2826], ["H", "8f", 0.1924, -0.0006, 0.9324], ["H", "8f", 0.2286, 0.2924, 0.8453], ["Br", "8f", 0.1172, 0.4244, 0.4526]], "relaxed_in": "r²SCAN+rVV10", "starting_structure": "a measured one from the Crystallography Open Database"}, "ground_state": {"method": "r²SCAN+rVV10", "program": "dft", "energy_above_hull_meV_per_atom": 198, "magnetic_order": "antiferromagnetic"}, "notes_on_the_results": {"notes": ["In the calculated order, spins are opposed in all of the Mn–Mn pairs at 6.05 Å and in all at 6.89 Å. The real crystal's pattern can be another.", "It isn't an altermagnet, since an inversion takes one spin's atoms to the other's, which makes the two spins' bands the same at every k-point. None of the orders that were searched is one."]}}